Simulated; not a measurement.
{"formula": "AgAu2Sn3", "space_group": "Pnma", "property": "Mössbauer parameters", "of": {"nucleus": "119Sn"}, "method": {"name": "r²SCAN", "program": "dft", "known_error": "In our tests its isomer shifts missed 27 measured ones by 0.12 mm/s on average, and its splittings were typically a quarter off, and too large for tin(II)."}, "notes": ["The parameters are for atoms at rest. Velocities are for the γ ray of 23.87 keV. The splitting has the sign of eQVzz, for the excited level's tabulated quadrupole moment Q of −132 mb (Stone, IAEA, INDC(NDS)-0833, 2021). A site's number counts its element's sites in the structure's order.", "The isomer shift is against CaSnO₃ or SnO₂, from the density at the nucleus by a straight line that is fitted to the measured shifts of 27 sites. How well it ranks similar crystals hasn't been tested.", "Spin–orbit coupling is left out, which can move the gradients at and beside Au and Sn. In our tests it moved some heavy elements' by next to nothing, and Bi's in Bi₂Se₃ by over half."], "caution": "The crystal's structure or ground state is in some doubt; see the notes after the results.", "values": {"sites": {"Sn1": {"isomer_shift_mm_per_s": 2.66, "quadrupole_splitting_mm_per_s": 0.3, "Vzz_1e21_V_per_m2": -3.54, "asymmetry": 0.43, "Vzz_axis": "towards a neighbouring Au"}, "Sn2": {"isomer_shift_mm_per_s": 2.45, "quadrupole_splitting_mm_per_s": -0.87, "Vzz_1e21_V_per_m2": 10.4, "asymmetry": 0.08, "Vzz_axis": "along a"}, "Sn3": {"isomer_shift_mm_per_s": 2.47, "quadrupole_splitting_mm_per_s": -0.69, "Vzz_1e21_V_per_m2": 7.71, "asymmetry": 0.73, "Vzz_axis": "at 86° to its shortest bond (to Au)"}}, "mean_isomer_shift_mm_per_s": 2.52}, "structure": {"cell": {"a": 15.669, "b": 4.414, "c": 7.788}, "sites": [["Ag", "4c", 0.1032, 0.25, 0.0778], ["Au", "4c", 0.2959, 0.25, 0.0578], ["Au", "4c", 0.4902, 0.25, 0.7382], ["Sn", "4c", 0.0905, 0.25, 0.4605], ["Sn", "4c", 0.287, 0.25, 0.7029], ["Sn", "4c", 0.4037, 0.25, 0.3419]], "relaxed_in": "r²SCAN", "starting_structure": "a calculated one from the Alexandria database"}, "ground_state": {"method": "r²SCAN", "program": "dft", "energy_above_hull_meV_per_atom": 59, "magnetic_order": "none"}, "notes_on_the_results": {"notes": ["At Sn1, a coarser mesh of k-points changes the quadrupole splitting by 0.01 mm/s.", "By Löwdin's projections, Sn1's valence shell holds 1.74 s and 2.53 p electrons, of which the p orbital along the axis of Vzz holds 0.86 electrons, and the two across it 0.84 each on average; Sn2's valence shell holds 1.69 s and 2.67 p electrons, of which the p orbital along the axis of Vzz holds 0.81 electrons, and the two across it 0.93 each on average; Sn3's valence shell holds 1.70 s and 2.69 p electrons, of which the p orbital along the axis of Vzz holds 0.80 electrons, and the two across it 0.94 each on average. These counts move charge from anions to cations, so they compare only between sites with like neighbours, and to about 0.03 electron. In our tests an imbalance of under 0.2 electron followed the gradient poorly. In a few test crystals an s electron was worth about +3.6 mm/s of shift, and a p electron −0.4.", "The remaining notes are on the crystal's structure and ground state.", "The crystal's relaxation moved far from the starting structure."]}, "run_times": {"this_property": ["r²SCAN single point with electric field gradients, 2 runs (24 atoms): 46 s (180 k-points) and 89 s (360 k-points) on 16 vCPUs (Intel Xeon).", "r²SCAN single point (24 atoms, 180 k-points): 78 s on 16 vCPUs (Intel Xeon).", "Together these used 57 vCPU-minutes."]}}